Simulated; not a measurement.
{"material": "amorphous Ta₀.₆Hf₀.₄O₂.₃ on GaAs", "family": "amorphous insulators on silicon, germanium and other cubic channels", "design": {"channel": "GaAs", "host": "Ta", "guest": "Hf", "share": 0.4, "nitrogen": 0}, "what": "one periodic stack of amorphous Ta₀.₆Hf₀.₄O₂.₃ and GaAs(001), with two interfaces", "formula": "Ga48Hf15Ta22As40O97", "method": "A stack is periodic, with two abrupt interfaces on GaAs(001), and has no native oxide, interlayer, hydrogen or fixed charge. Both of the channel's faces end in Ga. The insulator has just enough extra anions to take the electrons of the faces' cut bonds. The insulator was melted and quenched between the faces by the learned potential PET-MAD, with every mass set to 25 u, under restraints that keep the channel whole, its back bonds free of anions, the anions apart and the film unpolarised. Then r²SCAN relaxed it for up to about eight steps at one k-point, with the channel's inner planes held, and lined up the two sides by the potentials at their atoms. The insulator's edges are medians over 6 cells of the glass alone, which PET-MAD quenched and r²SCAN relaxed. They are from PBE0 with 1/ε∞ of exact exchange, in one snapshot of PET-MAD's zero-point and 300 K vibrations. The channel's edges are HSE06's at r²SCAN's lattice, with the valence edge raised as spin–orbit coupling raises r²SCAN's. The code is our DFT code, but for the channel's lattice and spin–orbit shift and the glass's ε∞, which are VASP's.", "check_against_measurements": {"summary": "This method failed its check, against internal photoemission from one group on 12 channels and photoemission from seven groups on silicon. Between channels, a change in the insulator's conduction edge over the channel's valence edge was 0.68 eV off (root mean square), where 0.5 was allowed and predicting no change gives 0.70. A change of insulator was 0.69 eV off for electrons, against 0.64, and 0.87 for holes, against 0.92. Without silica, both were about twice as far off as predicting no change. Against internal photoemission, the conduction edges of insulators other than silica lay 0.5 eV too low on silicon, on average, and 0.5 eV too high on germanium. Barriers for holes were 0.7 eV too high on average, and Al₂O₃'s and HfO₂'s on silicon 0.9 to 2.3 eV too high. Nine of the alloy channels weren't compared, SiGe among them. The channel's gap, which the barrier for electrons subtracts, is unchecked, as are the density, the permittivity and the bonds.", "properties": {}}, "caveats": ["The potential feels no long-range field, and it sets where the ions near the interface end up, and so the interface's dipole. Melting eight pairs again in r²SCAN moved their mean barriers by up to 0.7 eV, and the standard errors leave that out.", "A stack has a gap if r²SCAN gives it over 0.3 eV at its one k-point. The others are averaged in, and the mean is unsound if they are the majority.", "By our own rule, a cell is partly crystallised if its cations' strongest Bragg peak is over half a perfect crystal's. Glassy ones have 0.15 to 0.4 of it, and some lie between.", "The hybrid's gaps of these glasses can miss those of real films by about 2 eV either way. Silica's is 9.9 eV against a measured 8.9 (Afanas'ev and Stesmans, 2000)."], "this_stack": {"electron_barrier_ev": 1.333, "hole_barrier_ev": 3.065, "r2scan_gap_at_one_k_point_ev": 1.827}, "mean_of_all_stacks": {"electron_barrier_ev": 1.316, "hole_barrier_ev": 3.085, "percent_with_a_gap": 100.0}, "partly_crystallised": false, "strongest_bragg_peak_of_the_cations": 0.215, "mean_atom_of_the_channel_faces": {"bonds_to_insulator_anions": 2.125, "bonds_to_insulator_cations": 0.125, "bonds_along_the_face": 0.0, "share_with_under_four_bonds": 0.0}, "largest_force_left_ev_angstrom": 0.076, "quench_ps": 13.8, "structure_from_learned_potential": {"lattice_angstrom": [[11.336, 0.0, 0.0], [0.0, 11.336, 0.0], [0.0, 0.0, 31.999]], "sites_fractional": [["Ga", 0.0072, 0.007, 0.4376], ["Ga", 0.2065, 0.2281, 0.4452], ["Ga", 0.9907, 0.4798, 0.4405], ["Ga", 0.266, 0.7787, 0.4384], ["Ga", 0.4923, 0.9864, 0.4333], ["Ga", 0.7534, 0.288, 0.4515], ["Ga", 0.4882, 0.5245, 0.4403], ["Ga", 0.7211, 0.7176, 0.4443], ["As", 0.1221, 0.3689, 0.3965], ["As", 0.3673, 0.132, 0.4002], ["As", 0.1223, 0.877, 0.3952], ["As", 0.3696, 0.6378, 0.3933], ["As", 0.6128, 0.3788, 0.4028], ["As", 0.8616, 0.1342, 0.4031], ["As", 0.6312, 0.866, 0.3967], ["As", 0.8749, 0.6245, 0.4013], ["Ga", 0.9918, 0.2452, 0.3546], ["Ga", 0.2522, 0.0032, 0.3536], ["Ga", 0.9963, 0.7476, 0.3542], ["Ga", 0.2489, 0.4996, 0.3536], ["Ga", 0.4981, 0.2503, 0.3556], ["Ga", 0.7522, 0.0035, 0.3554], ["Ga", 0.5023, 0.7523, 0.3513], ["Ga", 0.7473, 0.498, 0.3563], ["As", 0.125, 0.125, 0.31], ["As", 0.375, 0.375, 0.31], ["As", 0.125, 0.625, 0.31], ["As", 0.375, 0.875, 0.31], ["As", 0.625, 0.125, 0.31], ["As", 0.875, 0.375, 0.31], ["As", 0.625, 0.625, 0.31], ["As", 0.875, 0.875, 0.31], ["Ga", 0.0, 0.0, 0.2657], ["Ga", 0.25, 0.25, 0.2657], ["Ga", 0.0, 0.5, 0.2657], ["Ga", 0.25, 0.75, 0.2657], ["Ga", 0.5, 0.0, 0.2657], ["Ga", 0.75, 0.25, 0.2657], ["Ga", 0.5, 0.5, 0.2657], ["Ga", 0.75, 0.75, 0.2657], ["As", 0.125, 0.375, 0.2214], ["As", 0.375, 0.125, 0.2214], ["As", 0.125, 0.875, 0.2214], ["As", 0.375, 0.625, 0.2214], ["As", 0.625, 0.375, 0.2214], ["As", 0.875, 0.125, 0.2214], ["As", 0.625, 0.875, 0.2214], ["As", 0.875, 0.625, 0.2214], ["Ga", 0.0, 0.25, 0.1771], ["Ga", 0.25, 0.0, 0.1771], ["Ga", 0.0, 0.75, 0.1771], ["Ga", 0.25, 0.5, 0.1771], ["Ga", 0.5, 0.25, 0.1771], ["Ga", 0.75, 0.0, 0.1771], ["Ga", 0.5, 0.75, 0.1771], ["Ga", 0.75, 0.5, 0.1771], ["As", 0.125, 0.125, 0.1329], ["As", 0.375, 0.375, 0.1329], ["As", 0.125, 0.625, 0.1329], ["As", 0.375, 0.875, 0.1329], ["As", 0.625, 0.125, 0.1329], ["As", 0.875, 0.375, 0.1329], ["As", 0.625, 0.625, 0.1329], ["As", 0.875, 0.875, 0.1329], ["Ga", 0.0041, 0.9988, 0.0877], ["Ga", 0.2434, 0.2572, 0.0892], ["Ga", 0.0081, 0.4975, 0.0876], ["Ga", 0.2498, 0.7481, 0.0867], ["Ga", 0.5041, 0.9995, 0.0891], ["Ga", 0.7479, 0.2473, 0.0867], ["Ga", 0.5027, 0.4983, 0.0869], ["Ga", 0.7509, 0.7512, 0.0889], ["As", 0.1365, 0.3814, 0.0387], ["As", 0.3739, 0.1331, 0.0495], ["As", 0.1274, 0.8752, 0.041], ["As", 0.3825, 0.6281, 0.0417], ["As", 0.6253, 0.3708, 0.0413], ["As", 0.879, 0.121, 0.0426], ["As", 0.6479, 0.8953, 0.0461], ["As", 0.8771, 0.6195, 0.0463], ["Ga", 0.9734, 0.2784, 0.0027], ["Ga", 0.266, 0.0081, 0.0029], ["Ga", 0.9841, 0.7508, 0.0011], ["Ga", 0.3013, 0.4757, 0.9938], ["Ga", 0.4831, 0.253, 0.9998], ["Ga", 0.8161, 0.977, 0.988], ["Ga", 0.538, 0.7517, 0.0089], ["Ga", 0.7506, 0.5034, 0.9993], ["O", 0.7213, 0.5618, 0.7388], ["Hf", 0.9564, 0.8452, 0.914], ["Ta", 0.6329, 0.6662, 0.5295], ["O", 0.0979, 0.1243, 0.4657], ["O", 0.6015, 0.0296, 0.8837], ["O", 0.3967, 0.9547, 0.8985], ["O", 0.398, 0.2583, 0.7023], ["O", 0.2011, 0.0874, 0.9583], ["O", 0.7205, 0.2779, 0.5094], ["O", 0.9846, 0.1654, 0.665], ["O", 0.8129, 0.7722, 0.8885], ["O", 0.4574, 0.8102, 0.749], ["O", 0.0461, 0.5543, 0.7123], ["O", 0.503, 0.3837, 0.6103], ["O", 0.5452, 0.8378, 0.6645], ["O", 0.9746, 0.9829, 0.9604], ["O", 0.0159, 0.698, 0.8717], ["O", 0.9308, 0.502, 0.5756], ["O", 0.7092, 0.0331, 0.9483], ["Ta", 0.1414, 0.3313, 0.8598], ["O", 0.3531, 0.5059, 0.474], ["O", 0.0851, 0.9135, 0.6573], ["O", 0.8698, 0.4021, 0.4681], ["Hf", 0.6985, 0.7019, 0.9329], ["O", 0.0562, 0.7333, 0.9493], ["Ta", 0.1357, 0.5988, 0.9111], ["Ta", 0.3701, 0.2275, 0.5301], ["O", 0.5317, 0.6198, 0.7991], ["O", 0.8884, 0.3535, 0.7347], ["O", 0.0857, 0.4223, 0.644], ["O", 0.7493, 0.7476, 0.5001], ["Hf", 0.8662, 0.3843, 0.533], ["O", 0.4181, 0.6575, 0.6298], ["Hf", 0.1075, 0.7695, 0.6898], ["O", 0.6516, 0.4293, 0.803], ["O", 0.1014, 0.8662, 0.7479], ["Ta", 0.2653, 0.8781, 0.8761], ["Hf", 0.2728, 0.9152, 0.757], ["O", 0.5895, 0.6604, 0.888], ["O", 0.4693, 0.9233, 0.5813], ["Ta", 0.5959, 0.8794, 0.612], ["O", 0.526, 0.1717, 0.6491], ["O", 0.4287, 0.3899, 0.7713], ["O", 0.7976, 0.5288, 0.8633], ["Ta", 0.8808, 0.6656, 0.8365], ["O", 0.535, 0.1415, 0.7604], ["Ta", 0.9076, 0.8707, 0.7538], ["O", 0.9225, 0.579, 0.7873], ["Ta", 0.523, 0.9886, 0.9391], ["O", 0.9315, 0.7606, 0.7114], ["O", 0.1651, 0.5025, 0.8641], ["O", 0.5043, 0.5443, 0.5569], ["Ta", 0.0676, 0.098, 0.9255], ["O", 0.9971, 0.2378, 0.9455], ["O", 0.3706, 0.8893, 0.4577], ["O", 0.255, 0.2901, 0.4952], ["O", 0.0836, 0.511, 0.4875], ["Ta", 0.7079, 0.1431, 0.5675], ["O", 0.2863, 0.0842, 0.7567], ["Hf", 0.4419, 0.2999, 0.9034], ["O", 0.9787, 0.3512, 0.8674], ["O", 0.5039, 0.1687, 0.9474], ["Ta", 0.3839, 0.258, 0.6415], ["O", 0.3341, 0.0675, 0.5242], ["Ta", 0.6272, 0.5399, 0.8482], ["Hf", 0.3108, 0.2612, 0.7622], ["O", 0.229, 0.7147, 0.4907], ["O", 0.5487, 0.1799, 0.5575], ["O", 0.2766, 0.322, 0.896], ["Ta", 0.5588, 0.4847, 0.7563], ["O", 0.2611, 0.5399, 0.5646], ["O", 0.6136, 0.3599, 0.7154], ["Ta", 0.876, 0.5179, 0.7324], ["O", 0.1999, 0.3536, 0.7254], ["O", 0.2609, 0.7267, 0.8914], ["O", 0.4894, 0.5871, 0.7156], ["O", 0.7734, 0.5394, 0.9411], ["Hf", 0.1057, 0.07, 0.6361], ["O", 0.4097, 0.9599, 0.9807], ["Hf", 0.8882, 0.1835, 0.7141], ["O", 0.1219, 0.162, 0.8753], ["O", 0.1163, 0.9305, 0.8948], ["O", 0.7273, 0.1476, 0.6976], ["O", 0.2642, 0.1448, 0.6443], ["O", 0.0521, 0.6759, 0.6359], ["O", 0.5764, 0.8315, 0.9516], ["O", 0.0781, 0.0521, 0.577], ["O", 0.7135, 0.5077, 0.5373], ["Hf", 0.0015, 0.087, 0.5239], ["O", 0.1922, 0.2989, 0.8059], ["Hf", 0.8778, 0.4021, 0.918], ["O", 0.6056, 0.6088, 0.4663], ["O", 0.7304, 0.1322, 0.8322], ["Hf", 0.5652, 0.0924, 0.8226], ["O", 0.8414, 0.8136, 0.9694], ["O", 0.9681, 0.9487, 0.4877], ["O", 0.4585, 0.2003, 0.8512], ["Ta", 0.7589, 0.1051, 0.8911], ["O", 0.6932, 0.016, 0.6076], ["O", 0.6362, 0.6354, 0.9893], ["Ta", 0.1817, 0.4775, 0.6898], ["O", 0.4973, 0.7557, 0.5203], ["O", 0.9056, 0.0288, 0.8896], ["O", 0.9164, 0.0359, 0.7451], ["Hf", 0.5953, 0.3801, 0.5532], ["Hf", 0.4176, 0.7292, 0.6914], ["O", 0.2513, 0.6315, 0.6925], ["O", 0.4052, 0.3684, 0.969], ["Ta", 0.2313, 0.5586, 0.5059], ["Ta", 0.9714, 0.5364, 0.6302], ["O", 0.9811, 0.2618, 0.5314], ["O", 0.2781, 0.8796, 0.8184], ["O", 0.764, 0.2596, 0.9068], ["O", 0.9208, 0.8174, 0.808], ["O", 0.8563, 0.3752, 0.9829], ["O", 0.0196, 0.4999, 0.9317], ["O", 0.3215, 0.2784, 0.5819], ["O", 0.556, 0.0084, 0.4863], ["O", 0.3164, 0.4279, 0.649], ["O", 0.7543, 0.2956, 0.5842], ["O", 0.2501, 0.5558, 0.9489], ["Ta", 0.3942, 0.5215, 0.6018], ["Ta", 0.5731, 0.2064, 0.7079], ["O", 0.7328, 0.8491, 0.7535], ["O", 0.8248, 0.0748, 0.537], ["O", 0.7193, 0.6991, 0.818], ["O", 0.8512, 0.5234, 0.6689], ["O", 0.6611, 0.7503, 0.5835], ["O", 0.5393, 0.43, 0.8798], ["Ta", 0.6011, 0.786, 0.7834], ["Hf", 0.4378, 0.9238, 0.5167], ["O", 0.5587, 0.9119, 0.8147], ["O", 0.4822, 0.3402, 0.5091], ["O", 0.281, 0.8472, 0.6981]]}, "structure_after_r2scan": {"lattice_angstrom": [[11.336, 0.0, 0.0], [0.0, 11.336, 0.0], [0.0, 0.0, 31.999]], "sites_fractional": [["Ga", 0.0075, 0.0017, 0.4378], ["Ga", 0.204, 0.2242, 0.4453], ["Ga", 0.9887, 0.4776, 0.441], ["Ga", 0.2659, 0.7736, 0.4384], ["Ga", 0.4925, 0.9837, 0.435], ["Ga", 0.7543, 0.2815, 0.4511], ["Ga", 0.4864, 0.5175, 0.4408], ["Ga", 0.7203, 0.7142, 0.4447], ["As", 0.1213, 0.3676, 0.3969], ["As", 0.3673, 0.1296, 0.4016], ["As", 0.1234, 0.8742, 0.3952], ["As", 0.3705, 0.6342, 0.3936], ["As", 0.613, 0.375, 0.4029], ["As", 0.8623, 0.1306, 0.4034], ["As", 0.6307, 0.8645, 0.3977], ["As", 0.8742, 0.6226, 0.4015], ["Ga", 0.9915, 0.244, 0.3545], ["Ga", 0.2522, 0.002, 0.3539], ["Ga", 0.996, 0.7467, 0.3541], ["Ga", 0.2478, 0.4982, 0.3537], ["Ga", 0.4966, 0.2482, 0.3556], ["Ga", 0.7509, 0.0018, 0.3553], ["Ga", 0.5019, 0.752, 0.3517], ["Ga", 0.7464, 0.4967, 0.3562], ["As", 0.125, 0.125, 0.31], ["As", 0.375, 0.375, 0.31], ["As", 0.125, 0.625, 0.31], ["As", 0.375, 0.875, 0.31], ["As", 0.625, 0.125, 0.31], ["As", 0.875, 0.375, 0.31], ["As", 0.625, 0.625, 0.31], ["As", 0.875, 0.875, 0.31], ["Ga", 0.0, 0.0, 0.2657], ["Ga", 0.25, 0.25, 0.2657], ["Ga", 0.0, 0.5, 0.2657], ["Ga", 0.25, 0.75, 0.2657], ["Ga", 0.5, 0.0, 0.2657], ["Ga", 0.75, 0.25, 0.2657], ["Ga", 0.5, 0.5, 0.2657], ["Ga", 0.75, 0.75, 0.2657], ["As", 0.125, 0.375, 0.2214], ["As", 0.375, 0.125, 0.2214], ["As", 0.125, 0.875, 0.2214], ["As", 0.375, 0.625, 0.2214], ["As", 0.625, 0.375, 0.2214], ["As", 0.875, 0.125, 0.2214], ["As", 0.625, 0.875, 0.2214], ["As", 0.875, 0.625, 0.2214], ["Ga", 0.0, 0.25, 0.1771], ["Ga", 0.25, 0.0, 0.1771], ["Ga", 0.0, 0.75, 0.1771], ["Ga", 0.25, 0.5, 0.1771], ["Ga", 0.5, 0.25, 0.1771], ["Ga", 0.75, 0.0, 0.1771], ["Ga", 0.5, 0.75, 0.1771], ["Ga", 0.75, 0.5, 0.1771], ["As", 0.125, 0.125, 0.1329], ["As", 0.375, 0.375, 0.1329], ["As", 0.125, 0.625, 0.1329], ["As", 0.375, 0.875, 0.1329], ["As", 0.625, 0.125, 0.1329], ["As", 0.875, 0.375, 0.1329], ["As", 0.625, 0.625, 0.1329], ["As", 0.875, 0.875, 0.1329], ["Ga", 0.004, 0.9985, 0.0879], ["Ga", 0.2438, 0.2566, 0.0895], ["Ga", 0.0083, 0.4969, 0.0876], ["Ga", 0.2494, 0.7477, 0.0869], ["Ga", 0.5048, 0.9991, 0.0894], ["Ga", 0.7484, 0.2463, 0.087], ["Ga", 0.5015, 0.4984, 0.0871], ["Ga", 0.7519, 0.7504, 0.0891], ["As", 0.1355, 0.3791, 0.039], ["As", 0.3738, 0.1311, 0.0502], ["As", 0.125, 0.8728, 0.0412], ["As", 0.3798, 0.6264, 0.0416], ["As", 0.6223, 0.3679, 0.0419], ["As", 0.8774, 0.1194, 0.043], ["As", 0.6468, 0.8926, 0.046], ["As", 0.8745, 0.6167, 0.0465], ["Ga", 0.9712, 0.2774, 0.0038], ["Ga", 0.2636, 0.0061, 0.0044], ["Ga", 0.9816, 0.748, 0.0014], ["Ga", 0.2986, 0.4729, 0.9943], ["Ga", 0.4808, 0.25, 1.0], ["Ga", 0.8098, 0.9722, 0.9897], ["Ga", 0.5347, 0.7487, 0.0093], ["Ga", 0.746, 0.5007, 0.0], ["O", 0.7159, 0.5593, 0.7397], ["Hf", 0.9526, 0.8428, 0.9145], ["Ta", 0.6319, 0.6575, 0.529], ["O", 0.0949, 0.1209, 0.4659], ["O", 0.5967, 0.0247, 0.8846], ["O", 0.3911, 0.9474, 0.8996], ["O", 0.3952, 0.2566, 0.7026], ["O", 0.1959, 0.088, 0.9607], ["O", 0.7187, 0.2699, 0.509], ["O", 0.9811, 0.1617, 0.6663], ["O", 0.8097, 0.7675, 0.889], ["O", 0.4523, 0.8082, 0.7493], ["O", 0.0428, 0.5542, 0.7122], ["O", 0.4964, 0.3728, 0.6107], ["O", 0.5434, 0.8296, 0.6646], ["O", 0.9709, 0.9799, 0.9615], ["O", 0.0123, 0.6959, 0.8718], ["O", 0.9259, 0.4978, 0.575], ["O", 0.7034, 0.0295, 0.9496], ["Ta", 0.1372, 0.3259, 0.8598], ["O", 0.3496, 0.4997, 0.4742], ["O", 0.0783, 0.9104, 0.6596], ["O", 0.8692, 0.3954, 0.4682], ["Hf", 0.6954, 0.6984, 0.9336], ["O", 0.0547, 0.7319, 0.9497], ["Ta", 0.1312, 0.5961, 0.9113], ["Ta", 0.3679, 0.2161, 0.5299], ["O", 0.5275, 0.6154, 0.8004], ["O", 0.8841, 0.3539, 0.7348], ["O", 0.0758, 0.4214, 0.6432], ["O", 0.7479, 0.742, 0.5009], ["Hf", 0.8651, 0.3762, 0.5327], ["O", 0.416, 0.6471, 0.6308], ["Hf", 0.1018, 0.7641, 0.6907], ["O", 0.6465, 0.4248, 0.8036], ["O", 0.097, 0.8618, 0.749], ["Ta", 0.2601, 0.8743, 0.8757], ["Hf", 0.2688, 0.912, 0.7567], ["O", 0.5863, 0.6568, 0.8888], ["O", 0.4672, 0.9093, 0.5816], ["Ta", 0.5956, 0.8699, 0.6118], ["O", 0.5192, 0.1601, 0.6505], ["O", 0.4226, 0.3847, 0.7722], ["O", 0.7947, 0.5255, 0.8632], ["Ta", 0.8767, 0.6629, 0.8368], ["O", 0.5331, 0.1319, 0.7605], ["Ta", 0.9048, 0.87, 0.7548], ["O", 0.9185, 0.5786, 0.7869], ["Ta", 0.5181, 0.9839, 0.9397], ["O", 0.9258, 0.7575, 0.7128], ["O", 0.1592, 0.4978, 0.8647], ["O", 0.5044, 0.5358, 0.5583], ["Ta", 0.0639, 0.095, 0.9272], ["O", 0.9934, 0.2353, 0.9467], ["O", 0.371, 0.884, 0.4577], ["O", 0.2521, 0.2811, 0.4963], ["O", 0.0807, 0.506, 0.4885], ["Ta", 0.7056, 0.1332, 0.5648], ["O", 0.2809, 0.0812, 0.7561], ["Hf", 0.438, 0.297, 0.9039], ["O", 0.9753, 0.3471, 0.8686], ["O", 0.499, 0.1644, 0.9476], ["Ta", 0.3786, 0.2488, 0.6416], ["O", 0.3304, 0.0563, 0.5248], ["Ta", 0.623, 0.5376, 0.8488], ["Hf", 0.3033, 0.2588, 0.7611], ["O", 0.2271, 0.7112, 0.4909], ["O", 0.5449, 0.1709, 0.5566], ["O", 0.273, 0.319, 0.8961], ["Ta", 0.5542, 0.4777, 0.7569], ["O", 0.2592, 0.5357, 0.5649], ["O", 0.6084, 0.3541, 0.717], ["Ta", 0.871, 0.518, 0.7319], ["O", 0.1919, 0.3493, 0.7244], ["O", 0.2551, 0.7225, 0.8905], ["O", 0.4838, 0.5847, 0.7178], ["O", 0.766, 0.5341, 0.9415], ["Hf", 0.0993, 0.0645, 0.6365], ["O", 0.4063, 0.9565, 0.9816], ["Hf", 0.8853, 0.1826, 0.715], ["O", 0.117, 0.1583, 0.8764], ["O", 0.1133, 0.9286, 0.896], ["O", 0.7258, 0.1471, 0.6984], ["O", 0.2576, 0.1372, 0.6465], ["O", 0.0469, 0.6755, 0.6357], ["O", 0.573, 0.827, 0.9524], ["O", 0.0725, 0.0427, 0.5779], ["O", 0.7111, 0.4985, 0.5372], ["Hf", 0.0002, 0.0777, 0.5237], ["O", 0.1869, 0.294, 0.8057], ["Hf", 0.8731, 0.3986, 0.919], ["O", 0.6057, 0.6022, 0.4664], ["O", 0.7244, 0.129, 0.8335], ["Hf", 0.5611, 0.0863, 0.8234], ["O", 0.8383, 0.8089, 0.9695], ["O", 0.9748, 0.938, 0.4878], ["O", 0.4568, 0.1946, 0.8525], ["Ta", 0.7533, 0.1015, 0.8924], ["O", 0.6909, 0.0079, 0.6059], ["O", 0.634, 0.633, 0.9905], ["Ta", 0.1752, 0.4731, 0.6884], ["O", 0.4939, 0.7443, 0.5206], ["O", 0.8995, 0.0247, 0.8909], ["O", 0.9134, 0.036, 0.7468], ["Hf", 0.5927, 0.3708, 0.5533], ["Hf", 0.414, 0.724, 0.6912], ["O", 0.2474, 0.6251, 0.6913], ["O", 0.4029, 0.3659, 0.9696], ["Ta", 0.2289, 0.555, 0.5059], ["Ta", 0.9642, 0.5377, 0.6292], ["O", 0.9783, 0.2532, 0.5329], ["O", 0.2747, 0.8795, 0.818], ["O", 0.7582, 0.2555, 0.9089], ["O", 0.9157, 0.8169, 0.8089], ["O", 0.8548, 0.3747, 0.9842], ["O", 0.0126, 0.4999, 0.9321], ["O", 0.3177, 0.263, 0.582], ["O", 0.5553, 0.9997, 0.4892], ["O", 0.3088, 0.4185, 0.6484], ["O", 0.7513, 0.2839, 0.584], ["O", 0.2438, 0.5521, 0.9496], ["Ta", 0.391, 0.5133, 0.6017], ["Ta", 0.5689, 0.1994, 0.7084], ["O", 0.7297, 0.8473, 0.7546], ["O", 0.8236, 0.0634, 0.5349], ["O", 0.7158, 0.6958, 0.8182], ["O", 0.8461, 0.5257, 0.6691], ["O", 0.6593, 0.7404, 0.5833], ["O", 0.5362, 0.4268, 0.8804], ["Ta", 0.5969, 0.7813, 0.7831], ["Hf", 0.434, 0.9126, 0.517], ["O", 0.5557, 0.9043, 0.8157], ["O", 0.479, 0.3333, 0.5097], ["O", 0.2759, 0.8396, 0.6985]]}, "definitions": "The barrier for holes is the channel's valence edge less the insulator's, and that for electrons is the insulator's conduction edge less the channel's. By our own rule, the glass's valence edge passes over one filled level for every 20 anions, which in oxides usually puts it 0.2 to 0.7 eV under the highest, and with nitrogen can put it further. Its conduction edge passes over up to as many empty levels that are spread over fewer than ten atoms.", "run_times": ["r²SCAN and HSE06 on the channel's crystal in our DFT code (8 atoms): 46 s on 16 vCPUs (Intel Xeon).", "melt, quench and vibrations of the glass with PET-MAD, 6 runs (99 atoms): 2,014 to 2,420 s each on 4 vCPUs (AMD EPYC).", "r²SCAN relaxation of the glass in our DFT code, 6 runs (99 atoms): 110 to 450 s each on 16 vCPUs (AMD EPYC, Intel Xeon).", "levels of the glass in our DFT code, once with HSE06 and twice with dielectric-dependent PBE0, 6 runs (99 atoms): 310 to 580 s each on 16 vCPUs (AMD EPYC, Intel Xeon).", "melt and quench of the insulator on the channel with PET-MAD, 10 runs (222 atoms): 1,087 to 1,449 s each on 16 vCPUs (AMD EPYC).", "r²SCAN relaxation of the stack in our DFT code, 10 runs (222 atoms): 251 to 593 s each on 16 vCPUs (AMD EPYC, Intel Xeon)."]}